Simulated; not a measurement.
{"material": "amorphous SiO₂/largely crystalline HfO₂ with an oxide layer of 75% In and 25% Sr", "family": "dipole layers between amorphous silica and largely crystalline hafnia", "design": {"dopant": "In", "codopant": "Sr", "share": 25}, "added_cations_1e14_per_cm2": {"In": 5.44, "Sr": 1.81}, "method": "Learned potentials made this structure. NEP89 quenched the two films, and PET-MAD relaxed them, and then, with every mass set to 25 u, melted the middle of the stack at 5000 K, held it at 3200 K for 4.5 ps, cooled it to 1400 K in 9 ps and then to 100 K, and relaxed it. r²SCAN at 500 eV (PAW, Γ point, dipole correction) then relaxed it for up to 12 steps, towards 0.12 eV/Å. Atoms tagged 0 stayed where the potentials put them, and those tagged 2 moved as one body. The undoped stacks' and crystalline oxides' values were calculated beforehand in the DFT code, with the same PAW files. A threshold shift is the vacuum step of a blank, which is the same stack with a layer of HfO₂, less this stack's.", "check_against_measurements": "This method missed its check: for six elements, differences between mean shifts were 0.32 V off, where 0.25 was allowed and predicting no change gives 0.44. That supports a large change's direction, and not its size. The other quantities are unchecked. No measured shift was compared for In. Measured with Sr alone, in other stacks: the most negative of five caps of unknown dose (Kirsch et al., Applied Physics Letters, 2008), whose shifts were 0.25 to 0.6 V in size (Sivasubramani et al., VLSI Symposium 2007).", "limits": "There is no silicon channel, gate metal or fixed charge, and the layer was put at the interface by hand. The potentials have no explicit long-range electrostatics. PET-MAD's energies favour large dipoles more than r²SCAN's do, so it probably exaggerates differences between layers. The slab's free faces can set its gap. The melt's height is fixed by an assumed volume for each oxide, which the added thickness mostly repeats.", "note": "This is one small glass. Its step scatters from glass to glass by 0.6 to 1.2 V, depending on the layer, so only the mean of many is a prediction. A state's shares are as the DFT code divides it among the atoms, and another division would give other shares.", "zero_of_the_shifts": "The blank only adds HfO₂ to HfO₂, which should shift nothing, yet its vacuum step lies 0.26 ± 0.05 V from that of the stack with no layer, for an unknown cause. So the zero of these shifts is unsure by about that much, and those from the blank were mostly more negative than the measured ones.", "threshold_shift_of_all_cells_V": {"mean": -0.549, "standard_error": 0.076, "cells": 127, "mean_from_the_stack_with_no_layer": -0.278}, "r2SCAN": {"vacuum_step_hafnia_less_silica_eV": -0.85, "slab_gap_eV": 3.679, "highest_filled_state_shares": {"Si": 0.0, "O": 0.94, "Hf": 0.03, "Sr": 0.0, "In": 0.02}, "lowest_empty_state_shares": {"Si": 0.03, "O": 0.57, "Hf": 0.08, "Sr": 0.01, "In": 0.3}, "threshold_shift_V": 0.229, "largest_force_left_eV_per_angstrom": 0.087, "dopants": {"In": {"effective_coordination_number": 4.85, "oxygen_bond_angstrom": 2.123, "share_of_its_oxygens_on_Si": 0.31, "share_of_its_oxygens_on_Hf": 0.69}, "Sr": {"effective_coordination_number": 6.59, "oxygen_bond_angstrom": 2.598, "share_of_its_oxygens_on_Si": 0.83, "share_of_its_oxygens_on_Hf": 0.33}}, "Si_O_Si_bridges": 40, "oxygens_on_one_Si": 16, "O_O_bonds": 0}, "structure_from_the_learned_potentials": {"cell_angstrom": [10.5, 10.5, 29.0], "elements": "Si O O Si Si O O O O Si O O O Si O Si O Si O O O O Si O Si Si Si Si O O Si O O O Si Si Si Si O O O O Si O O O Si O O O O O O O O Si O O O O O O O O O Si O Si O Si O Si O O O Hf O O Hf O Hf Hf Hf O O Hf Hf O Hf O O O Hf O Hf O O O O O Hf Hf O O Hf O Hf O O O O O O Hf Hf O O Hf O O O O O Hf O Hf O O O Hf O Hf O O O Hf Hf O O Hf O O O O Sr In O O O In In O In O In O In O O O O Sr O", "tags": "0111101011101010110111000111001100110100100001010011111111011110001000012122112121212112222112111121222122111121111221221211222222122112121121211111111111111111111", "positions_angstrom": [[6.169, 8.598, 8.437], [1.006, 9.709, 11.228], [9.676, 3.033, 9.897], [10.263, 9.682, 10.192], [10.014, 6.172, 12.497], [3.147, 6.063, 6.678], [2.406, 4.888, 10.82], [7.966, 6.501, 5.935], [5.423, 8.436, 9.88], [6.647, 3.547, 14.424], [9.734, 8.305, 15.275], [3.481, 0.656, 8.098], [4.806, 4.002, 10.654], [1.668, 5.991, 7.368], [6.271, 5.987, 11.755], [1.436, 3.488, 6.069], [6.564, 1.954, 14.711], [8.896, 8.572, 13.927], [7.749, 8.847, 8.629], [1.022, 3.6, 13.498], [5.391, 0.742, 10.133], [2.764, 7.551, 11.228], [9.06, 3.06, 6.415], [9.16, 4.525, 7.059], [2.323, 1.757, 8.286], [8.874, 3.384, 11.325], [3.265, 3.492, 10.762], [1.896, 6.363, 10.491], [2.502, 4.258, 5.056], [5.231, 5.897, 5.278], [9.135, 8.163, 8.962], [7.352, 3.672, 10.836], [0.892, 1.212, 8.807], [1.892, 6.64, 8.848], [6.088, 4.41, 11.533], [2.298, 3.567, 14.462], [6.396, 6.218, 6.422], [2.423, 9.034, 11.8], [6.425, 4.864, 7.359], [9.197, 1.808, 7.448], [3.901, 5.278, 16.688], [5.918, 7.503, 7.278], [6.14, 3.351, 6.782], [2.119, 2.193, 6.733], [5.834, 2.175, 7.852], [2.923, 2.864, 9.282], [3.899, 4.96, 5.706], [3.5, 9.986, 11.064], [10.445, 3.09, 5.474], [4.702, 3.563, 6.033], [2.656, 2.01, 14.792], [9.161, 3.706, 20.261], [0.498, 6.584, 11.275], [9.096, 2.252, 12.461], [2.998, 2.44, 11.929], [5.083, 9.759, 10.795], [5.736, 9.481, 12.251], [9.395, 0.544, 10.0], [7.493, 2.953, 5.9], [5.909, 3.667, 12.986], [9.239, 8.459, 10.567], [10.474, 9.086, 8.652], [8.979, 7.394, 12.81], [9.209, 6.753, 8.266], [0.376, 6.528, 6.448], [5.028, 0.92, 8.516], [5.824, 4.57, 15.406], [9.854, 1.72, 8.931], [5.696, 10.062, 8.016], [9.309, 6.097, 6.818], [1.32, 4.409, 7.429], [4.414, 5.431, 15.144], [7.347, 10.168, 22.126], [0.09, 5.926, 14.003], [2.093, 2.433, 23.892], [5.598, 3.804, 22.416], [8.92, 6.496, 19.456], [9.182, 8.899, 20.315], [3.849, 6.388, 23.519], [0.802, 6.036, 18.52], [2.097, 3.803, 22.419], [7.362, 7.92, 19.809], [9.096, 9.054, 22.419], [7.31, 8.352, 14.389], [5.6, 5.242, 23.943], [9.342, 4.765, 18.494], [0.187, 7.621, 19.78], [7.346, 7.642, 21.935], [0.349, 6.389, 23.519], [0.344, 7.641, 21.935], [9.097, 7.684, 23.892], [7.394, 4.224, 18.122], [2.554, 10.073, 18.57], [5.599, 10.493, 23.942], [10.092, 4.173, 14.894], [4.218, 0.545, 18.902], [1.579, 4.01, 15.929], [0.355, 3.385, 18.111], [2.094, 7.683, 23.894], [8.028, 10.413, 16.12], [2.096, 9.053, 22.42], [7.349, 6.389, 23.518], [3.842, 7.641, 21.936], [2.345, 10.451, 16.531], [0.347, 1.14, 23.517], [0.347, 10.167, 22.129], [1.44, 1.828, 16.602], [0.057, 8.526, 17.965], [2.08, 8.529, 20.149], [5.019, 9.678, 15.448], [0.343, 2.391, 21.933], [5.586, 8.809, 20.357], [0.568, 0.679, 18.064], [2.271, 4.574, 18.172], [0.244, 7.143, 16.447], [9.097, 10.492, 23.942], [3.84, 2.391, 21.933], [5.706, 5.414, 17.857], [0.349, 4.918, 22.13], [2.098, 10.492, 23.943], [8.745, 1.227, 19.28], [5.594, 2.434, 23.888], [3.75, 5.634, 19.065], [4.089, 7.499, 19.78], [2.1, 5.241, 23.944], [3.848, 1.14, 23.517], [9.094, 2.434, 23.888], [3.847, 4.917, 22.129], [5.595, 7.684, 23.891], [9.097, 3.805, 22.417], [2.515, 9.36, 13.375], [7.348, 1.14, 23.515], [3.846, 10.167, 22.129], [7.423, 9.032, 18.174], [2.935, 2.671, 17.855], [5.596, 9.055, 22.418], [3.642, 2.182, 19.82], [7.343, 2.393, 21.932], [5.452, 3.255, 20.107], [6.604, 8.889, 16.253], [9.098, 5.243, 23.942], [6.003, 6.449, 19.538], [7.348, 4.92, 22.127], [6.293, 6.958, 16.879], [4.562, 1.048, 13.474], [5.983, 7.533, 12.972], [9.333, 4.817, 11.955], [2.034, 7.245, 15.874], [2.177, 3.712, 20.15], [0.226, 2.014, 19.809], [3.182, 8.811, 15.397], [4.647, 6.9, 14.494], [9.16, 10.241, 17.883], [8.184, 3.963, 14.518], [8.49, 1.17, 14.448], [9.678, 5.379, 16.52], [7.334, 2.594, 19.73], [2.035, 0.926, 20.126], [9.231, 10.05, 13.377], [3.709, 8.44, 18.122], [10.235, 2.039, 15.386], [0.868, 1.305, 12.73], [3.501, 4.564, 14.12]]}, "structure_after_r2SCAN": {"cell_angstrom": [10.5, 10.5, 29.0], "elements": "Si O O Si Si O O O O Si O O O Si O Si O Si O O O O Si O Si Si Si Si O O Si O O O Si Si Si Si O O O O Si O O O Si O O O O O O O O Si O O O O O O O O O Si O Si O Si O Si O O O Hf O O Hf O Hf Hf Hf O O Hf Hf O Hf O O O Hf O Hf O O O O O Hf Hf O O Hf O Hf O O O O O O Hf Hf O O Hf O O O O O Hf O Hf O O O Hf O Hf O O O Hf Hf O O Hf O O O O Sr In O O O In In O In O In O In O O O O Sr O", "tags": "0111101011101010110111000111001100110100100001010011111111011110001000012122112121212112222112111121222122111121111221221211222222122112121121211111111111111111111", "positions_angstrom": [[6.169, 8.598, 8.437], [0.944, 9.714, 11.212], [9.689, 3.054, 9.868], [10.217, 9.699, 10.172], [9.936, 6.208, 12.368], [3.147, 6.063, 6.678], [2.387, 4.895, 10.827], [7.966, 6.501, 5.935], [5.428, 8.42, 9.873], [6.503, 3.583, 14.273], [9.648, 8.399, 15.016], [3.481, 0.656, 8.098], [4.774, 4.016, 10.486], [1.668, 5.991, 7.368], [6.235, 5.986, 11.594], [1.436, 3.488, 6.069], [6.446, 2.004, 14.603], [8.752, 8.603, 13.702], [7.749, 8.847, 8.629], [0.925, 3.657, 13.196], [5.363, 0.753, 10.129], [2.657, 7.517, 11.3], [9.06, 3.06, 6.415], [9.16, 4.525, 7.059], [2.323, 1.757, 8.286], [8.819, 3.394, 11.246], [3.245, 3.51, 10.696], [1.853, 6.35, 10.473], [2.502, 4.258, 5.056], [5.231, 5.897, 5.278], [9.133, 8.166, 8.946], [7.324, 3.689, 10.703], [0.892, 1.212, 8.807], [1.892, 6.64, 8.848], [6.039, 4.412, 11.384], [2.18, 3.647, 14.19], [6.396, 6.218, 6.422], [2.382, 9.06, 11.726], [6.425, 4.864, 7.359], [9.197, 1.808, 7.448], [3.729, 5.314, 16.46], [5.918, 7.503, 7.278], [6.14, 3.351, 6.782], [2.119, 2.193, 6.733], [5.834, 2.175, 7.852], [2.881, 2.915, 9.221], [3.899, 4.96, 5.706], [3.395, 9.907, 10.802], [10.445, 3.09, 5.474], [4.702, 3.563, 6.033], [2.524, 2.1, 14.567], [8.999, 3.751, 19.927], [0.375, 6.533, 11.096], [9.0, 2.266, 12.383], [2.995, 2.432, 11.838], [5.001, 9.762, 10.728], [5.554, 9.505, 12.216], [9.361, 0.564, 9.987], [7.493, 2.953, 5.9], [5.802, 3.663, 12.817], [9.208, 8.478, 10.543], [10.456, 9.103, 8.638], [8.842, 7.363, 12.653], [9.209, 6.753, 8.266], [0.376, 6.528, 6.448], [5.028, 0.92, 8.516], [5.648, 4.603, 15.219], [9.854, 1.72, 8.931], [5.696, 10.062, 8.016], [9.309, 6.097, 6.818], [1.32, 4.409, 7.429], [4.263, 5.49, 14.935], [7.182, 10.23, 21.78], [0.067, 6.027, 13.859], [1.928, 2.494, 23.546], [5.433, 3.865, 22.07], [8.759, 6.521, 19.122], [9.025, 8.928, 19.967], [3.684, 6.449, 23.173], [0.627, 6.06, 18.194], [1.932, 3.864, 22.073], [7.193, 7.914, 19.487], [8.932, 9.116, 22.073], [7.19, 8.343, 14.192], [5.435, 5.304, 23.597], [9.18, 4.799, 18.152], [0.023, 7.65, 19.435], [7.181, 7.704, 21.589], [0.184, 6.451, 23.173], [0.179, 7.703, 21.589], [8.932, 7.745, 23.546], [7.239, 4.242, 17.81], [2.367, 10.13, 18.284], [5.434, 10.554, 23.596], [9.945, 4.181, 14.56], [4.057, 0.579, 18.595], [1.419, 4.088, 15.633], [0.202, 3.404, 17.778], [1.929, 7.744, 23.548], [7.915, 10.416, 15.857], [1.931, 9.115, 22.074], [7.184, 6.45, 23.172], [3.677, 7.703, 21.59], [2.219, 10.538, 16.254], [0.182, 1.201, 23.171], [0.182, 10.228, 21.783], [1.299, 1.906, 16.339], [-0.059, 8.537, 17.626], [1.923, 8.583, 19.818], [4.93, 9.757, 15.288], [0.178, 2.452, 21.587], [5.426, 8.854, 20.003], [0.434, 0.715, 17.778], [2.113, 4.643, 17.881], [0.136, 7.119, 16.081], [8.932, 10.554, 23.596], [3.676, 2.452, 21.587], [5.535, 5.405, 17.648], [0.184, 4.98, 21.783], [1.933, 10.553, 23.597], [8.599, 1.261, 18.971], [5.43, 2.495, 23.542], [3.552, 5.707, 18.813], [3.917, 7.571, 19.455], [1.935, 5.302, 23.598], [3.683, 1.201, 23.171], [8.929, 2.495, 23.542], [3.682, 4.979, 21.783], [5.43, 7.745, 23.544], [8.932, 3.866, 22.071], [2.542, 9.498, 13.26], [7.183, 1.202, 23.169], [3.682, 10.228, 21.783], [7.29, 9.095, 17.913], [2.801, 2.742, 17.551], [5.432, 9.116, 22.072], [3.493, 2.224, 19.485], [7.178, 2.455, 21.586], [5.292, 3.329, 19.726], [6.488, 8.902, 16.037], [8.933, 5.304, 23.596], [5.815, 6.443, 19.318], [7.183, 4.981, 21.781], [6.154, 6.972, 16.71], [4.465, 1.032, 13.451], [5.857, 7.525, 12.791], [9.264, 4.79, 11.979], [1.945, 7.243, 15.593], [2.0, 3.756, 19.83], [0.067, 2.071, 19.492], [3.12, 8.831, 15.317], [4.54, 6.961, 14.324], [9.047, 10.249, 17.621], [8.011, 4.055, 14.343], [8.345, 1.174, 14.232], [9.524, 5.379, 16.199], [7.181, 2.622, 19.394], [1.879, 0.981, 19.83], [9.042, 10.063, 13.095], [3.516, 8.482, 17.757], [10.116, 2.082, 15.085], [0.819, 1.301, 12.652], [3.374, 4.659, 13.868]]}, "run_times": ["melt and quench of 2 cells with the learned potential PET-MAD, 64 runs (163 atoms): 2,027 to 4,912 s each on 4 vCPUs (AMD EPYC, Intel Xeon).", "r²SCAN relaxation, 127 runs (163 atoms): 136 to 1,043 s each on 16 vCPUs (AMD EPYC, Intel Xeon).", "HSE06 single point, 4 runs (163 atoms): 420 to 833 s each on 16 vCPUs (AMD EPYC, Intel Xeon)."]}